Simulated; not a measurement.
{"formula": "HgGa2S4", "space_group": "I-4", "property": "surface energy and band edges", "of": {"face": "(1 1 0)", "terminations": ["S, with Ga at 0.17 Å beneath it as cut", "HgGaS2, with S at 1.81 Å beneath it as cut"]}, "method": {"name": "r²SCAN on a slab", "program": "dft"}, "notes": ["The cut breaks 4.9 Ga–S (2.29 Å) and 2.5 Hg–S (2.56 Å) bonds per nm², for the two new faces together.", "The slab's two sides differ, so its energy and stress are their means, and any pair of numbers is in the order of the terminations.", "The slab is bare and stoichiometric. A learned potential (PET-OMat) chose its cut.", "The values leave out spin–orbit coupling.", "The remaining notes are on the crystal's structure and ground state.", "The gap in r²SCAN is typically 20 to 30% too narrow, by our tests."], "caution": "Some of these results are doubtful; see the notes after them.", "structure": {"cell": {"a": 5.588, "c": 10.26}, "sites": [["Hg", "2a", 0, 0, 0], ["Ga", "2b", 0, 0, 0.5], ["Ga", "2c", 0, 0.5, 0.25], ["S", "8g", 0.2306, 0.2269, 0.6365]], "relaxed_in": "r²SCAN", "starting_structure": "a measured one from the Crystallography Open Database", "slab": {"atoms": 42, "thickness_A": 23.7, "surface_cell": {"a": 6.48, "b": 6.48, "gamma": 104.8}}}, "values": {"mean_surface_energy_J_per_m2": null, "ionisation_energy_eV": null, "electron_affinity_eV": null}, "ground_state": {"method": "r²SCAN", "program": "dft", "energy_above_hull_meV_per_atom": 0, "magnetic_order": "none"}, "notes_on_the_results": {"notes": ["As cut, the slab has an electric field inside, from a polar cut or from charge that passes between its sides, and it wasn't relaxed. Another termination of this face needn't have one. Such a field tilts a slab's levels, and makes its energy depend on its thickness. So its figures are unreliable, and none is given as a value.", "The remaining notes are on the crystal's structure and ground state.", "Learned potentials relaxed some other structures of this formula and put them higher, and DFT didn't calculate them, so one may still be lower."], "on_the_method": {"known_error": "None applies, since it gives no value."}}, "run_times": {"this_property": ["The learned potential PET-OMat, first guess at the structure, which DFT may not use (7 atoms): 12 s on 4 vCPUs (AMD EPYC).", "The learned potential PET-OMat, screening and relaxations of candidate slabs, 4 runs (at most 128 atoms): from 66 s (1 face) to 7.8 min (13 faces) on 16 vCPUs (AMD EPYC), summing to 12 min.", "r²SCAN single point, 14 runs: from 15 s (35 atoms, 16 k-points, cell with vacuum) to 2.0 min (42 atoms, 81 k-points, cell with vacuum) on 16 vCPUs (AMD EPYC), summing to 12 min.", "r²SCAN single point, 7 runs: from 9 s (7 atoms, 112 k-points) to 42 s (28 atoms, 8 k-points, cell with vacuum) on 4 vCPUs (AMD EPYC), summing to 2.2 min.", "r²SCAN relaxation in a fixed cell, 4 runs (6 k-points, cell with vacuum): from 18 s (28 atoms, 5 steps) to 2.2 min (84 atoms, 9 steps) on 16 vCPUs (AMD EPYC), summing to 3.8 min.", "r²SCAN single point with band energies, 2 runs (cell with vacuum): 45 s (42 atoms, 8 k-points, bands at 18 k-points) and 1.9 min (84 atoms, 6 k-points, bands at 14 k-points) on 16 vCPUs (AMD EPYC).", "r²SCAN single point with band energies (7 atoms, 4×4×4 k-mesh, bands at 1 k-point): 6 s on 4 vCPUs (AMD EPYC).", "HSE06 single point with band energies (7 atoms, 4×4×4 k-mesh, bands at 1 k-point): 31 s on 16 vCPUs (Intel Xeon).", "HSE06 single point (28 atoms, 6 k-points, cell with vacuum): 49 s on 16 vCPUs (AMD EPYC).", "Together these used 8.6 vCPU-hours.", "These runs were for 6 cuts of its faces together."]}}